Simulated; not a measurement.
{"formula": "Dy2O3", "space_group": "C2/m", "property": "vacancy", "of": {"defect": "Dy vacancy", "site": ["Dy", "4i", 0.135, 0, 0.487], "charge": 0}, "method": {"name": "r²SCAN supercell, relaxed in a fixed cell", "program": "our DFT code", "known_error": "In 25 pure metals the vacancy's energy was 0.3 eV from the measured one on average and up to 1.1 eV off, and five vacancies other than O's in compounds with a gap were 0.2 to 1.1 eV too low; no alloy or metallic compound was checked, and of magnetic compounds only two oxides, whose O vacancies were 0.3 and 0.9 eV too high."}, "notes": ["Those differ slightly, which adds to the error of any difference between the runs, and can by itself fail a check.", "It is in a supercell of 90 atoms that repeats every 10.5 Å.", "The 4f electrons of Dy are held in the core, so a vacancy's electrons or holes can't change their number here. If they do in the real crystal, the vacancy takes less energy.", "In the compound the chemical potential of Dy is at most its element's, and wherever it is lower, the vacancy costs less by as much.", "Only the neutral defect was calculated, though in a crystal with a gap a charged one may cost less.", "An element's sites are numbered in the order in which the structure lists them.", "The remaining notes are on the crystal's structure and ground state.", "Dy is calculated as trivalent, with its 4f electrons held in the core, so their moment and levels are left out. Its PAW file is pslibrary's, regenerated with an added f projector that was set by agreement with VASP.", "The gap in r²SCAN is usually too narrow, but the 4f levels that are left out, above all Pr's and Tb's, can really lie inside a wide gap, and make the real one narrower still."], "caution": "Some of these results are doubtful; see the notes after them.", "values": {"formation_energy_with_its_atom_put_in_its_element_eV": 13.28, "the_same_with_no_atom_moved_eV": 15.46, "element_as": "hcp Dy (space group P6_3/mmc; taken without spin, though weak 5d moments would lower that metal by about 20 meV per atom in r²SCAN with 4f frozen)", "change_of_net_moment_without_4f_moments_muB": 1.0}, "structure": {"cell": {"a": 13.91, "b": 3.486, "c": 8.596, "beta": 100.07}, "sites": [["Dy", "4i", 0.135, 0, 0.487], ["Dy", "4i", 0.1907, 0, 0.1373], ["Dy", "4i", 0.4669, 0, 0.1869], ["O", "2a", 0, 0, 0], ["O", "4i", 0.0287, 0, 0.6564], ["O", "4i", 0.2941, 0, 0.3764], ["O", "4i", 0.3251, 0, 0.0299], ["O", "4i", 0.3721, 0, 0.7175]], "relaxed_in": "r²SCAN", "starting_structure": "a calculated one from the Open Quantum Materials Database"}, "ground_state": {"method": "r²SCAN", "program": "our DFT code", "energy_above_hull_meV_per_atom": 27, "magnetic_order_without_4f_moments": "none"}, "notes_on_the_results": {"notes": ["Of the sites that DFT relaxed, the cheapest is Dy1.", "Relaxing moves the nearest atoms: 7 O by between 0.57 Å inwards and 0.49 Å outwards. That counts only the distance from the site, and the whole move is up to 1.33 Å. The distances that shorten by 0.4 Å or more, to under 3.6 Å, are 1 Dy–O from 3.13 to 2.29 Å, 1 Dy–O from 3.13 to 2.49 Å, 1 O–O from 3.07 to 1.35 Å, 1 Dy–O from 4.15 to 3.22 Å, 1 Dy–O from 4.36 to 3.36 Å, 1 O–O from 3.54 to 2.95 Å and 4 more, which may include new bonds. One further Dy atom moves by 0.6 Å.", "The crystal's gap in r²SCAN is 4.56 eV, and the vacancy leaves 1.0 empty states in it, about 0.9 eV above the valence band. Its filled levels lie up to about 0.1 eV above the valence band.", "Many real oxides, nitrides and halides trap a hole on one or two anions beside a cation's vacancy, and a functional without exact exchange tends to spread it. So such a vacancy's empty levels may lie much deeper in the gap, and nothing here shows that it is a shallow acceptor.", "A learned potential (PET-OMat) gave DFT its first guesses. It also pushed the atoms around this vacancy to look for other minima, and the lowest that it reached in that way led DFT to the form that counts. Such a search can miss a still lower one. 12 further starting structures for DFT had a new bond between two of the vacancy's anions. Those gave no clearly lower form. Also relaxed: Dy3 from a pushed guess, 0.12 eV higher (its largest move is O's 1.44 Å and its shortest new contact is O–O at 1.36 Å); Dy1 from a starting structure with bonded anions, 0.21 eV higher (its largest move is O's 1.29 Å and its shortest new contact is O–O at 1.50 Å); Dy1 from its first guess, 0.25 eV higher (its largest move is O's 0.55 Å and its shortest new contact is O–O at 2.35 Å); Dy3 from a starting structure with bonded anions, 0.44 eV higher; Dy2 from a pushed guess, 0.49 eV higher; Dy1 from a starting structure with bonded anions, 0.78 eV higher; Dy2 from a starting structure with bonded anions, 0.83 eV higher; Dy3 from its first guess, 0.84 eV higher; Dy2 from a starting structure with bonded anions, 0.85 eV higher; Dy3 from a starting structure with bonded anions, 0.91 eV higher; Dy2 from its first guess, 0.93 eV higher; Dy1 from a starting structure with bonded anions, 1.18 eV higher; and 2 more.", "The remaining notes are on the crystal's structure and ground state.", "The crystal lies 27 meV per atom above another structure of this formula, one from the Materials Project in space group Ia-3."]}, "run_times": {"this_property": ["The learned potential PET-OMat, relaxations of a supercell with a vacancy (89 atoms, 3 defect positions): 2.5 min on 16 vCPUs (AMD EPYC).", "Our DFT code, r²SCAN relaxation in a fixed cell, 43 runs (9 k-points): from 63 s (89 atoms, 7 steps) to 5.6 min (89 atoms, 21 steps) on 16 vCPUs, summing to 2.0 h.", "Our DFT code, r²SCAN single point, 45 runs (89 atoms, spin-polarised): from 53 s to 3.1 min (both of those: 9 k-points) on 16 vCPUs, summing to 70 min.", "Our DFT code, r²SCAN single point, 2 runs (15 atoms): 12 s (96 k-points) and 16 s (54 k-points) on 4 vCPUs (AMD EPYC).", "Our DFT code, r²SCAN single point, 6 runs (89 atoms, 9 k-points, spin-polarised): 3.4 to 4.8 min each on 16 vCPUs (AMD EPYC), summing to 25 min.", "Together these used 57 vCPU-hours.", "Its runs, timed or not, include those on the perfect crystal, but not any shared ones behind its element's energy."]}}